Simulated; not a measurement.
{"formula": "K2RuCl6", "space_group": "C2/m", "property": "Mössbauer parameters", "of": {"nucleus": "99Ru"}, "method": {"name": "r²SCAN+rVV10", "program": "dft", "known_error": "In our tests its isomer shifts missed 11 measured ones by 0.06 mm/s on average, of a range of 1.9."}, "notes": ["The parameters are for atoms at rest. Velocities are for the γ ray of 89.4 keV. The coupling is eQVzz, for the excited level's tabulated quadrupole moment Q of +231 mb (Stone, IAEA, INDC(NDS)-0833, 2021).", "The hyperfine field rests on the calculated magnetic order, leaves out its orbital and dipolar parts, which can be as large, and isn't given as a value. In our tests on two oxides, with parallel spins, it was 0.9 and 2.9 times the measured one.", "The isomer shift is against Ru metal, from the density at the nucleus by a straight line that is fitted to the measured shifts of 11 sites. Four of those are complex ions, which we calculated in salts of our own choice. We haven't compared this nucleus's calculated couplings with measured ones.", "The gradients are those of the magnetic state, whose order, uneven filling of the orbitals or slight distortion can give a site a gradient or an asymmetry that the structure's symmetry forbids.", "The gradient at Ru depends on how its open d shell is filled, which spin–orbit coupling, left out here, can change. In our tests on four salts of Fe with nearly degenerate d orbitals, the splittings were mostly 1.6 to 3 times too large.", "The remaining notes are on the crystal's structure and ground state.", "Without a U, the gap in r²SCAN+rVV10 of a compound with moments on an open d shell can be several times too narrow.", "r²SCAN+rVV10 can choose the wrong magnetic order, or give one to a crystal that really has none."], "caution": "The crystal's structure or ground state is in some doubt; see the notes after the results.", "values": {"sites": {"Ru": {"isomer_shift_mm_per_s": -0.37, "quadrupole_coupling_mm_per_s": 1.53, "Vzz_1e21_V_per_m2": 19.7, "asymmetry": 0.11, "Vzz_axis": "towards a neighbouring Cl", "contact_hyperfine_field_T": null}}}, "structure": {"cell": {"a": 11.552, "b": 6.974, "c": 11.492, "beta": 104.25}, "sites": [["K", "4i", 0.1192, 0, 0.3707], ["K", "4i", 0.3785, 0, 0.1277], ["Ru", "4i", 0.2512, 0, 0.7492], ["Cl", "4i", 0.1099, 0, 0.8598], ["Cl", "4i", 0.3929, 0, 0.6398], ["Cl", "8j", 0.1411, 0.2623, 0.1239], ["Cl", "8j", 0.1429, 0.2375, 0.623]], "relaxed_in": "r²SCAN+rVV10", "starting_structure": "a calculated one from the Materials Project"}, "ground_state": {"method": "r²SCAN+rVV10", "program": "dft", "energy_above_hull_meV_per_atom": 0, "magnetic_order": "antiferromagnetic"}, "notes_on_the_results": {"notes": ["At Ru the calculation gives a contact hyperfine field of size 33.4 T.", "By Löwdin's projections, Ru's d orbitals hold 6.55 electrons, and dxy + dx²−y² − (dxz + dyz)/2 − dz² is +0.63, with z along the axis of Vzz. These counts move charge from anions to cations, so they compare only between sites with like neighbours, and to about 0.03 electron. A positive imbalance makes Vzz more positive, but uneven p orbitals, which aren't counted, often outweigh it.", "The remaining notes are on the crystal's structure and ground state.", "The crystal's relaxation began in space group Fm-3m with 9 atoms in the primitive cell, and didn't keep that symmetry.", "The ground state leaves out spin–orbit coupling, which is strong on Ru, and can change or remove the moments, and with them the order and any gap."]}, "run_times": {"this_property": ["r²SCAN+rVV10 single point with electric field gradients (36 atoms, 64 k-points, spin-polarised): 8.7 min on 16 vCPUs (AMD EPYC).", "r²SCAN+rVV10 single point (36 atoms, 64 k-points, spin-polarised): 7.8 min on 16 vCPUs (AMD EPYC).", "Together these used 4.4 vCPU-hours."]}}